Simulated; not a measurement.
{"material": "amorphous In₆₈Zn₃₂ oxide", "nominal_atomic_percent": {"In": 29.06, "O": 57.26, "Zn": 13.68}, "how_its_cells_were_made": "The learned potential PET-MAD-S 1.6 cooled 6 melts of about 102 atoms (starting temperature 3100 to 3400 K) at 69 to 210 K/ps, with its pressure corrected to DFT's, to 45% of their starting temperature, and then to 300 K in a few ps. VASP, in r²SCAN+rVV10 without spin, then relaxed each glass's atoms and volume at 0 K. Springs kept the hot anions from pairing. So fast a quench leaves more disorder than a real glass has, and the composition may really crystallise or unmix.", "cell": "Number 2 of 6. One cell's values scatter about the glass's.", "atoms_in_the_cell": {"In": 30, "O": 59, "Zn": 14}, "structure": {"method": "A learned potential's quench, last relaxed in r²SCAN+rVV10 by our DFT code.", "cubic_cell_side_angstrom": 11.048, "positions_angstrom": {"In": [[9.16, 8.12, 3.62], [7.26, 1.9, 5.93], [1.73, 4.49, 6.03], [2.0, 2.96, 3.33], [0.23, 10.98, 2.43], [5.72, 10.37, 7.32], [10.38, 2.15, 5.43], [7.78, 3.99, 9.2], [9.09, 5.41, 6.42], [3.07, 10.68, 1.61], [2.46, 2.59, 0.24], [3.74, 7.69, 0.31], [5.28, 1.84, 9.18], [1.74, 7.34, 3.55], [8.58, 9.17, 0.49], [10.83, 0.82, 10.57], [0.39, 8.94, 10.01], [5.53, 3.12, 1.14], [8.26, 0.77, 2.47], [4.87, 1.9, 3.97], [1.48, 5.56, 0.51], [8.47, 0.68, 8.64], [6.69, 7.18, 8.76], [7.58, 4.26, 3.6], [4.32, 4.86, 9.05], [4.33, 5.57, 3.22], [1.42, 10.08, 5.1], [5.92, 9.43, 2.86], [6.76, 7.36, 5.61], [6.61, 6.6, 0.74]], "O": [[3.13, 2.7, 5.1], [2.82, 6.54, 1.88], [7.27, 8.96, 4.36], [6.81, 2.29, 2.59], [0.96, 10.63, 8.97], [6.87, 8.46, 10.45], [3.0, 4.48, 10.58], [6.13, 5.28, 7.9], [8.18, 7.46, 1.84], [1.06, 2.26, 9.81], [8.22, 6.18, 4.54], [6.12, 5.03, 2.11], [9.46, 9.92, 2.41], [4.96, 6.28, 5.2], [10.84, 6.91, 2.89], [0.95, 10.35, 0.57], [4.32, 1.64, 0.12], [7.87, 5.88, 10.19], [1.86, 9.49, 3.07], [1.85, 7.36, 10.5], [4.57, 11.01, 3.07], [8.71, 3.54, 5.47], [9.31, 2.34, 9.76], [4.02, 3.4, 2.59], [10.36, 9.03, 5.22], [6.05, 3.49, 4.91], [4.05, 9.7, 0.14], [10.59, 5.04, 10.95], [10.02, 7.76, 10.93], [3.17, 8.33, 8.17], [5.04, 6.52, 10.24], [2.19, 0.15, 6.58], [2.9, 5.62, 7.45], [7.67, 10.8, 6.89], [5.62, 8.31, 7.13], [0.47, 0.73, 4.31], [4.3, 3.15, 7.75], [0.07, 7.5, 8.36], [0.67, 3.0, 7.1], [8.17, 7.14, 7.2], [9.56, 4.77, 8.32], [2.0, 1.33, 1.97], [0.37, 3.59, 4.38], [11.02, 5.87, 5.75], [9.26, 4.55, 2.4], [8.62, 0.96, 4.54], [7.01, 10.47, 1.38], [5.18, 7.68, 2.05], [10.0, 1.5, 1.47], [7.17, 2.38, 7.95], [2.01, 8.08, 5.53], [4.16, 0.35, 8.22], [5.99, 3.59, 10.24], [5.39, 0.87, 5.75], [6.54, 0.14, 9.36], [9.43, 10.41, 10.05], [10.04, 0.8, 7.05], [2.44, 5.39, 4.21], [1.18, 3.78, 1.57]], "Zn": [[3.72, 7.39, 6.54], [3.58, 1.59, 6.66], [5.22, 4.44, 6.37], [10.56, 5.19, 3.81], [2.7, 10.12, 8.28], [9.17, 10.44, 5.77], [10.82, 3.4, 8.86], [0.13, 7.7, 6.45], [9.81, 6.36, 9.5], [9.66, 6.26, 1.24], [5.85, 10.15, 10.77], [1.93, 6.92, 8.55], [0.85, 1.08, 7.7], [10.29, 3.43, 1.16]]}}, "density": {"method": "The volume that VASP's r²SCAN+rVV10 gave after the learned potential's quench.", "known_error": "It was 4% from the measured density (root mean square) in 45 oxide glasses and dense films.", "g_per_cm3": 6.53}, "thermal_conductivity": {"method": "Calculated by the harmonic theory of Allen and Feldman, in r²SCAN+rVV10 without spin, by our plane-wave PAW DFT code. That relaxed the cell's atoms again at its volume, to 0.003 eV/Å, and found its force constants by perturbation theory, at 500 eV and Γ. They were interpolated to 4×4×4 wavevectors, with the long-ranged forces of the Born charges. A mode's diffusivity sums its couplings to the others by the heat flux, and we gave that sum's delta function a Gaussian's standard deviation of 0.93 meV, which is four spacings of the lower half of the modes. The modes have Bose–Einstein statistics, and the structure is frozen at every temperature. Anharmonicity, the long free paths of sound waves, any electrons' heat and a film's interfaces are left out.", "known_error": "It usually reads low, and it failed its check on films. For about 55 bulk oxide glasses at room temperature, it gave a median 0.8 of the measured value, and 0.65 to 1.1 for eight in ten. About a quarter of those were measured as diffusivities, which we multiplied by our own heat capacities. For 19 oxide and nitride films the median was 0.8 too, but that range was 0.5 to 1.6, and it predicted the changes between one laboratory's films no better than assuming none. In–Zn and In–Ga–Zn oxides read 0.45 to 0.75, and no oxide of Hf or Zr could be checked. Other temperatures are nearly unchecked, and the cold values can be much lower still, as Si₃N₄'s was at 100 K.", "at_300_k_w_per_m_k": 0.823, "along_x_y_and_z_at_300_k_w_per_m_k": [0.783, 0.863, 0.821], "by_temperature_w_per_m_k": {"100 K": 0.474, "150 K": 0.62, "200 K": 0.716, "250 K": 0.78, "300 K": 0.823, "400 K": 0.873, "500 K": 0.9, "600 K": 0.915}}, "dielectric_response": {"method": "Perturbation theory in r²SCAN+rVV10 by our DFT code, on a shifted 2×2×2 mesh, with the ions' part from the harmonic modes at Γ. One soft mode can dominate that part in a cell.", "known_error": "These weren't themselves checked against measurements. In 356 oxide cells both constants were a median 2% above those of a method in VASP, whose static constant erred by about 25% against measured oxides. That one was 1.6 to 1.8 times too high for five of nine films with much La or Zr, and only 0.4 to 0.6 of the four highest measured constants, those of Nb₂O₅, SrTa₂O₆, LaLuO₃ and a bismuth borate.", "electronic_dielectric_constant": 4.54, "static_dielectric_constant": 17.0, "mean_born_charges_e": {"In": 3.21, "O": -2.15, "Zn": 2.16}}, "notes_on_the_results": {"remarks": ["1 of the 6 melts showed Bragg peaks at first, and ended amorphous only when cooled again, faster."]}, "run_times": ["r²SCAN+rVV10 relaxation, perturbation theory with a field and Allen–Feldman sums in our DFT code (103 atoms): 843 s on 16 vCPUs (AMD EPYC)."]}